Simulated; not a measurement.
{"material": "amorphous Sn₇₇Zr₂₃ oxide", "nominal_atomic_percent": {"O": 66.67, "Sn": 25.67, "Zr": 7.67}, "how_its_cells_were_made": "The learned potential PET-MAD-S 1.6 cooled 6 melts of about 102 atoms (starting temperature 3400 to 3700 K) at 75 to 230 K/ps, with its pressure corrected to DFT's, to 45% of their starting temperature, and then to 300 K in a few ps. VASP, in r²SCAN+rVV10 without spin, then relaxed each glass's atoms and volume at 0 K. Springs kept the hot anions from pairing. So fast a quench leaves more disorder than a real glass has, and the composition may really crystallise or unmix.", "cell": "Number 1 of 6. One cell's values scatter about the glass's.", "atoms_in_the_cell": {"O": 68, "Sn": 26, "Zr": 8}, "structure": {"method": "A learned potential's quench, last relaxed in r²SCAN+rVV10 by our DFT code.", "cubic_cell_side_angstrom": 11.086, "positions_angstrom": {"O": [[8.92, 6.33, 2.3], [3.41, 3.24, 7.91], [1.18, 3.13, 1.88], [2.87, 5.16, 9.77], [8.76, 9.15, 3.04], [4.77, 10.29, 6.56], [7.16, 8.0, 6.58], [7.1, 7.29, 0.61], [10.39, 9.21, 8.87], [5.22, 10.07, 9.27], [2.02, 8.99, 9.29], [10.96, 3.54, 8.22], [5.05, 5.38, 10.97], [8.54, 4.47, 7.16], [2.26, 7.14, 0.09], [5.59, 0.54, 3.11], [3.74, 7.44, 8.05], [9.49, 0.64, 3.38], [9.97, 2.8, 0.69], [3.4, 10.7, 1.24], [7.78, 9.97, 9.85], [4.42, 8.36, 0.09], [5.87, 3.52, 3.07], [0.67, 8.88, 1.45], [6.21, 4.99, 6.11], [3.36, 1.33, 5.34], [7.76, 1.69, 1.9], [6.1, 4.3, 8.97], [5.47, 6.46, 2.51], [5.36, 1.71, 8.6], [4.59, 2.49, 0.21], [6.35, 9.68, 1.53], [1.8, 8.97, 6.16], [8.93, 5.33, 10.18], [3.03, 10.1, 4.13], [2.18, 2.93, 10.66], [7.52, 10.88, 4.7], [9.78, 6.44, 5.25], [7.32, 4.33, 0.72], [0.14, 0.38, 7.01], [0.71, 6.59, 7.53], [9.14, 6.89, 7.73], [7.15, 6.41, 4.31], [0.48, 5.76, 9.92], [7.96, 2.01, 8.14], [3.88, 3.9, 4.66], [0.03, 5.47, 1.4], [3.33, 8.21, 2.41], [3.86, 6.75, 4.89], [2.6, 0.06, 7.7], [9.38, 1.8, 5.81], [5.76, 2.14, 6.02], [7.15, 1.46, 10.59], [3.37, 2.04, 2.71], [0.72, 7.57, 4.17], [1.03, 4.84, 4.27], [5.81, 8.88, 3.94], [1.0, 1.94, 4.36], [0.16, 10.31, 4.38], [1.63, 11.07, 10.59], [0.54, 0.72, 1.83], [10.18, 0.93, 9.41], [6.94, 7.51, 9.21], [7.63, 10.49, 7.27], [9.66, 3.95, 3.11], [9.14, 10.63, 1.02], [9.66, 9.14, 6.31], [2.89, 5.08, 1.85]], "Sn": [[4.03, 6.61, 1.12], [2.28, 3.58, 3.52], [1.54, 4.74, 0.31], [0.65, 10.65, 8.89], [9.26, 4.69, 1.1], [3.71, 9.39, 8.04], [6.24, 2.75, 1.22], [4.88, 2.13, 4.15], [6.78, 3.42, 7.28], [4.03, 1.53, 7.19], [10.59, 10.11, 2.38], [6.4, 9.59, 5.72], [2.1, 6.84, 9.05], [4.19, 3.69, 9.69], [7.95, 6.18, 6.14], [6.26, 8.86, 10.64], [9.94, 2.03, 7.66], [0.03, 7.82, 6.12], [9.04, 1.21, 11.09], [4.55, 9.92, 2.68], [2.31, 9.19, 0.37], [10.66, 2.24, 2.87], [6.9, 5.75, 10.27], [2.62, 8.13, 4.36], [7.62, 10.92, 2.63], [6.79, 0.4, 8.88]], "Zr": [[10.21, 5.34, 8.53], [2.31, 1.47, 0.95], [1.69, 0.14, 5.37], [8.55, 8.77, 8.22], [5.23, 5.47, 4.3], [9.46, 10.98, 5.38], [10.69, 5.86, 3.48], [7.34, 7.56, 2.62]]}}, "density": {"method": "The volume that VASP's r²SCAN+rVV10 gave after the learned potential's quench.", "known_error": "It was 4% from the measured density (root mean square) in 45 oxide glasses and dense films.", "g_per_cm3": 5.98}, "thermal_conductivity": {"method": "Calculated by the harmonic theory of Allen and Feldman, in r²SCAN+rVV10 without spin, by our plane-wave PAW DFT code. That relaxed the cell's atoms again at its volume, to 0.003 eV/Å, and found its force constants by perturbation theory, at 500 eV and Γ. They were interpolated to 4×4×4 wavevectors, with the long-ranged forces of the Born charges. A mode's diffusivity sums its couplings to the others by the heat flux, and we gave that sum's delta function a Gaussian's standard deviation of 1.1 meV, which is four spacings of the lower half of the modes. The modes have Bose–Einstein statistics, and the structure is frozen at every temperature. Anharmonicity, the long free paths of sound waves, any electrons' heat and a film's interfaces are left out.", "known_error": "It usually reads low, and it failed its check on films. For about 55 bulk oxide glasses at room temperature, it gave a median 0.8 of the measured value, and 0.65 to 1.1 for eight in ten. About a quarter of those were measured as diffusivities, which we multiplied by our own heat capacities. For 19 oxide and nitride films the median was 0.8 too, but that range was 0.5 to 1.6, and it predicted the changes between one laboratory's films no better than assuming none. In–Zn and In–Ga–Zn oxides read 0.45 to 0.75, and no oxide of Hf or Zr could be checked. Other temperatures are nearly unchecked, and the cold values can be much lower still, as Si₃N₄'s was at 100 K.", "at_300_k_w_per_m_k": 0.77, "along_x_y_and_z_at_300_k_w_per_m_k": [0.778, 0.764, 0.768], "by_temperature_w_per_m_k": {"100 K": 0.392, "150 K": 0.536, "200 K": 0.641, "250 K": 0.717, "300 K": 0.77, "400 K": 0.837, "500 K": 0.874, "600 K": 0.896}}, "dielectric_response": {"method": "Perturbation theory in r²SCAN+rVV10 by our DFT code, on a shifted 2×2×2 mesh, with the ions' part from the harmonic modes at Γ. One soft mode can dominate that part in a cell.", "known_error": "These weren't themselves checked against measurements. In 356 oxide cells both constants were a median 2% above those of a method in VASP, whose static constant erred by about 25% against measured oxides. That one was 1.6 to 1.8 times too high for five of nine films with much La or Zr, and only 0.4 to 0.6 of the four highest measured constants, those of Nb₂O₅, SrTa₂O₆, LaLuO₃ and a bismuth borate.", "electronic_dielectric_constant": 4.14, "static_dielectric_constant": 16.0, "mean_born_charges_e": {"O": -2.16, "Sn": 4.11, "Zr": 5.04}}, "notes_on_the_results": {"remarks": ["2 of the 6 melts showed Bragg peaks at first, and ended amorphous only when cooled again, faster."]}, "run_times": ["r²SCAN+rVV10 relaxation, perturbation theory with a field and Allen–Feldman sums in our DFT code (102 atoms): 644 s on 16 vCPUs (AMD EPYC)."]}